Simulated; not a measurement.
{"film": "amorphous InGaZnO₄ of low density (5.24 g/cm³)", "defect": "one added H", "series": "Added H atoms in amorphous InGaZnO₄ of low density (5.24 g/cm³), from site to site", "method": "Plane-wave PAW DFT in our DFT code, at the one k-point (¼, ¼, ¼) and at the film's own fixed lattice. r²SCAN found the structures, with the middle of a smooth cutoff at 330 eV in the searches and then at 540 eV. HSE06, DD-PBE0 and HISS are single points at those structures, at 510 eV. DD-PBE0 has 1/ε∞ = 0.307 of exact exchange, by the film's calculated ε∞, and HISS is a double range-separated hybrid. An even number of electrons was relaxed without spin, and then tested for a lower magnetic state in r²SCAN, but in the hybrids only at saddles with a narrow gap. \"HSE06, relaxed\" is no single point, but has each structure converged again in HSE06. At each charge DFT relaxed starting structures about the site, and for a full shell that stayed there a learned potential proposed more. The lowest form at the site was taken, which needn't be the lowest in the cell. Where hops were searched, it then settled, step by step, into any lower minimum that it reaches with its electrons kept, either over less than 0.2 eV or, if that minimum is no hop away, by a way no higher than its lowest hop. Values are for the settled form unless they say otherwise. H was searched throughout one sphere, of radius 3.5 Å about an O, so its forms lie at different places. At +1 it's a hydroxyl. At −1 it was searched as H⁻ on metal, and separately as a hydroxyl beside two electrons that metals trap within 4.2 Å of the H, and a level takes the lower of those in each method unless it says otherwise. That second search mostly began by drawing two metals together as the O between them made way. It had no learned potential, hops or settling, so how fast its form arises is unknown, and charge 0 wasn't started from it. A hop moves an O or H by over 1.5 Å to another site, or changes what an H is bonded to. It keeps any trapped electrons at every minimum and saddle on its way, and in r²SCAN has a barrier back of at least 0.15 eV. Its barrier is r²SCAN's highest saddle over the start, with no zero-point energy or correction for images. Where it has several, those within 0.1 eV of that one were tested too, and some lower ones, as where its prefactor is large. Its rate adds the waiting time over any of them that lengthens the wait by a quarter or more in some method. An untested one may still be the slowest. A rate is along that one way, and counts no time in any minimum but the start. A hop's end may fall further. A single hop may be undone, so these aren't the activation energies of diffusion. Climbing-image nudged elastic bands (NEBs) ran towards the likeliest neighbouring minima. A saddle was sought at each hump, and any that converged was relaxed down both sides, until saddles, or NEBs with no hump, joined the two ends, or a few rounds had run. The lowest hops found are given, with each sort of end in turn. Rates are from harmonic transition-state theory with quantum modes and no thermal expansion, times Skodje and Truhlar's tunnelling factor for a parabolic barrier. A prefactor is one saddle's rate divided by exp(−barrier/kT), so it includes the zero-point energy, which the barrier leaves out. Every method's rate has r²SCAN's prefactor, in which any other mode within 15 cm⁻¹ of zero counts as 15. The modes are the whole cell's, at the lower cutoff. Structures and charges are r²SCAN's. In, Ga and Zn count as bonded to O within 2.65, 2.35 and 2.5 Å, and to H within 2.45, 2.2 and 2.25. A bond to O is broken or made if it passes that by 0.15 Å on both sides. Coordinates are in Å from the O, the vacant site, the H or the middle of two H.", "film's_making": "The film is modelled by 8 cubic, periodic and stoichiometric cells of 168 atoms, with no surface and no hydrogen of their own. A learned potential cooled each from a melt, at 10 K/ps from 1,900 to 700 K, in a swollen box that it then released, which left it less dense, with wider voids. r²SCAN relaxed the cells to zero pressure, though a cube keeps a shear stress of about 1 GPa, and aged them: it put a vacancy (neutral, and +2) or a proton at each O, or a hydride beside each metal atom, relaxed, undid that and relaxed again, and kept any form that was over 0.04 eV lower with no O–O or metal–metal bond. A wider search can still find lower ones. A sputtered or ALD film isn't made so, and its structure may differ.", "known_errors": "At 34 sites r²SCAN's search was repeated with twice the effort and another seed. Of their 50 lowest barriers, 37 stayed within 0.05 eV. The rest moved by a median of 24%, and three several-fold, mostly as the defect began in another form. At the full cutoff and with opposite finite differences, 12 hops' r²SCAN prefactors moved by 0.08 of a decade (root mean square; 20%), but the harmonic approximation itself wasn't tested. Converged again in cells eight times as large, in r²SCAN at the lower cutoff, 61 barriers moved by 0.10 eV (root mean square; 12% of their mean), and most where the defect rearranges the film widely. Nine more had saddles whose filled level lay over r²SCAN's conduction edge or within 0.3 eV of it, and at least four of those ionised. Even with their electrons kept at the defect, the nine fell by 25% on average (17% in HSE06 at those structures), and two by over 75%. At the same structures, 31 r²SCAN barriers differed in VASP by 0.05 eV (root mean square; 6%). Against the RPA at the same structures, 36 barriers of defects with H were on average 12% lower in r²SCAN, and 7 to 8% in HSE06 and DD-PBE0, while HISS's scattered by 12%. For 24 of bare vacancies, the root mean square difference was 5% in HSE06 and DD-PBE0, 10% in r²SCAN and 14% in HISS. ", "lab_check": "We found no measurement of single hops in a film, or of H⁻'s, so only H⁺'s long-range diffusion was tested. For H⁺ in crystalline In₂O₃, HSE06's diffusivity at 450 °C was 6 times the measured one, within our bar of 30 times, but its activation energy was 44% (0.21 eV) too high, which misses our bar of 25%. In amorphous InGaZnO₄, HSE06's diffusivity (a geometric mean of eight cells) was off from four measured ones by a factor of 12 (from the logarithms' root mean square), within the bar of 30, being about 12 times too low at 100 °C and 19 times too high at 400. Its activation energy was 54% (0.44 eV) over the slope through those four, which misses the bar of 25%, and the other methods' were 46 to 68% over. The search was widened after the first comparison, in which HSE06 had a factor of 14 and 61%. The four are from one study, by way of a later paper's figure, of films rich in H whose ratio we took to be 1:1:1, and don't lie on one line: deuterium's slope up to 200 °C is 0.89 eV, and H's from 300 °C is 1.29. In crystalline ZnO, where we set no bar as measured slopes disagree, HSE06's diffusivity at 300 °C was about 85 times two measured ones, which traps may lower. Models of films' anneals and transistors' drift that were built on like calculations have missed their tests against measurements.", "cell": {"atoms": "In24 Ga24 Zn24 O96", "side_Å": 13.43, "film's_density_g/cm³": 5.24}, "site": "cell 1, site 125, an O that was chosen at random, apart from its cell's others", "charges": [{"charge": "+1", "start": {"hydrogen_is": "a hydroxyl", "hydrogen": [{"nearest_O_Å": 0.975, "next_O_Å": 2.36, "between_those_O_Å": 3.32, "nearest_O's_metals": "Zn at 2.20 Å (4 O), In at 2.21 Å (5 O), In at 2.26 Å (5 O)", "Bader_charge_e": 0.6}]}, "search": "17 relaxations at neighbouring places, 32 NEBs and 30 saddles", "hops": [{"hop": "the proton moves to another O", "saddles_on_the_way": 1, "H_moves_Å": [1.75], "film's_change": {"furthest_move": "In by 1.02 Å", "move_over_0.5_Å": "1 In, 1 Zn and 1 Ga", "bonds_broken": "1 In–O", "bonds_made": "2 In–O and 1 Zn–O"}, "saddle": {"its_unstable_mode_moves_most": "H", "hydrogen": [{"nearest_O_Å": 1.164, "next_O_Å": 1.32, "between_those_O_Å": 2.46, "nearest_O's_metals": "In at 2.12 Å (5 O), Zn at 2.14 Å (4 O), In at 2.17 Å (5 O)", "Bader_charge_e": 0.63}], "atoms_within_3.5_Å_of_the_moving_H_xyz": "H 0.00 0.00 0.00; O -0.71 0.77 0.51; O 0.78 -1.05 -0.21; In -0.56 -0.59 2.14; Zn 1.81 -0.78 -1.81; Ga 0.83 -2.83 0.36; O 1.33 1.00 -2.48; In -2.70 1.26 -0.18; Zn -0.43 2.74 1.29; Zn -0.48 0.85 -3.07; O -2.15 0.92 -2.25; O 0.27 -2.62 2.15; O 1.07 -0.13 3.23; O -2.27 -1.83 1.79", "imaginary_wavenumber_cm⁻¹": 848}, "end": {"hydrogen_is": "a hydroxyl", "hydrogen": [{"nearest_O_Å": 0.978, "next_O_Å": 1.98, "between_those_O_Å": 2.93, "nearest_O's_metals": "Ga at 1.90 Å (4 O), Zn at 1.95 Å (4 O)", "Bader_charge_e": 0.6}]}, "end_over_the_start_eV": {"r²SCAN": 0.19, "HSE06": 0.21, "DD-PBE0": 0.2, "HISS": 0.23, "HSE06, relaxed": 0.21}, "barrier_eV": {"r²SCAN": 0.66, "HSE06": 0.71, "DD-PBE0": 0.74, "HISS": 0.82, "HSE06, relaxed": 0.71}, "barrier's_range_across_methods": {"eV": 0.17, "percent_of_their_mean": 23}, "zero-point_change_eV": -0.14, "rates": {"100 °C": {"prefactor_THz": 68.0, "log10_of_the_rate_per_second": {"r²SCAN": 5.0, "HSE06": 4.3, "DD-PBE0": 3.9, "HISS": 2.7, "HSE06, relaxed": 4.2}, "range_in_decades": 2.3, "H's_rate_over_D's": 4.8}, "250 °C": {"prefactor_THz": 18.0, "log10_of_the_rate_per_second": {"r²SCAN": 6.9, "HSE06": 6.4, "DD-PBE0": 6.2, "HISS": 5.3, "HSE06, relaxed": 6.4}, "range_in_decades": 1.6, "H's_rate_over_D's": 3.0}, "400 °C": {"prefactor_THz": 8.8, "log10_of_the_rate_per_second": {"r²SCAN": 8.0, "HSE06": 7.6, "DD-PBE0": 7.4, "HISS": 6.8, "HSE06, relaxed": 7.6}, "range_in_decades": 1.3, "H's_rate_over_D's": 2.4}}}, {"hop": "the proton moves to another O", "saddles_on_the_way": 2, "H_moves_Å": [1.61], "film's_change": {"furthest_move": "Zn by 0.68 Å", "move_over_0.5_Å": "1 Zn and 1 O", "bonds_broken": "1 Zn–O", "bonds_made": "1 Zn–O"}, "saddle": {"its_unstable_mode_moves_most": "H", "hydrogen": [{"nearest_O_Å": 1.182, "next_O_Å": 1.29, "between_those_O_Å": 2.45, "nearest_O's_metals": "Ga at 1.81 Å (4 O), Zn at 1.99 Å (5 O)", "Bader_charge_e": 0.63}], "atoms_within_3.5_Å_of_the_moving_H_xyz": "H 0.00 0.00 0.00; O 0.40 1.11 0.09; O -0.72 -1.07 0.08; Zn -0.87 1.53 1.56; Ga 1.96 1.83 -0.47; In -2.66 -0.64 -0.56; O -2.64 1.09 0.72; In -0.21 -2.89 0.95; O 0.32 0.46 3.00; O 1.16 -1.20 -2.84", "imaginary_wavenumber_cm⁻¹": 884}, "end": {"hydrogen_is": "a hydroxyl", "hydrogen": [{"nearest_O_Å": 0.974, "next_O_Å": 2.42, "between_those_O_Å": 2.88, "nearest_O's_metals": "Ga at 1.84 Å (4 O), Zn at 2.02 Å (4 O)", "Bader_charge_e": 0.6}]}, "end_over_the_start_eV": {"r²SCAN": 0.33, "HSE06": 0.36, "DD-PBE0": 0.36, "HISS": 0.41, "HSE06, relaxed": 0.35}, "barrier_eV": {"r²SCAN": 0.69, "HSE06": 0.78, "DD-PBE0": 0.83, "HISS": 0.93, "HSE06, relaxed": 0.77}, "barrier's_range_across_methods": {"eV": 0.24, "percent_of_their_mean": 30}, "zero-point_change_eV": -0.16, "other_saddles_that_slow_it": [{"over_r²SCAN's_highest_eV": {"r²SCAN": -0.07, "HSE06": -0.1, "DD-PBE0": -0.13, "HISS": -0.15}, "imaginary_wavenumber_cm⁻¹": 66, "zero-point_change_eV": -0.04, "prefactor_THz": {"100 °C": 19.0, "250 °C": 16.0, "400 °C": 14.0}}], "rates": {"100 °C": {"prefactor_THz": 890.0, "log10_of_the_rate_per_second": {"r²SCAN": 4.8, "HSE06": 3.9, "DD-PBE0": 3.4, "HISS": 2.2, "HSE06, relaxed": 4.1}, "range_in_decades": 2.6, "H's_rate_over_D's": 1.6}, "250 °C": {"prefactor_THz": 270.0, "log10_of_the_rate_per_second": {"r²SCAN": 7.1, "HSE06": 6.5, "DD-PBE0": 6.1, "HISS": 5.3, "HSE06, relaxed": 6.6}, "range_in_decades": 1.9, "H's_rate_over_D's": 1.5}, "400 °C": {"prefactor_THz": 140.0, "log10_of_the_rate_per_second": {"r²SCAN": 8.4, "HSE06": 7.9, "DD-PBE0": 7.6, "HISS": 6.9, "HSE06, relaxed": 8.0}, "range_in_decades": 1.4, "H's_rate_over_D's": 1.4}}, "notes": ["Its rates, and H's over D's (in r²SCAN), count the other saddle given too, while the barrier and the prefactor beside them are those of r²SCAN's highest alone. A height over it is from single points at both saddles, as the search left them, with spin tested only at a narrow gap. Relaxed HSE06 takes HSE06's."]}, {"hop": "the proton moves to another O", "saddles_on_the_way": 2, "H_moves_Å": [1.49], "film's_change": {"furthest_move": "O by 0.61 Å", "move_over_0.5_Å": "1 O and 1 Zn", "bonds_broken": "2 In–O", "bonds_made": "1 In–O and 2 Zn–O"}, "saddle": {"its_unstable_mode_moves_most": "H", "hydrogen": [{"nearest_O_Å": 1.212, "next_O_Å": 1.35, "between_those_O_Å": 2.55, "nearest_O's_metals": "Ga at 1.92 Å (4 O), Zn at 2.05 Å (4 O), Zn at 2.09 Å (4 O)", "Bader_charge_e": 0.62}], "atoms_within_3.5_Å_of_the_moving_H_xyz": "H 0.00 0.00 0.00; O 0.60 -0.07 -1.05; O -0.78 -0.12 1.09; Zn -1.00 -0.83 -2.17; Zn 1.37 -1.97 -0.94; Ga 1.61 1.29 -1.97; Zn -0.76 1.61 2.25; O 0.82 -2.71 0.68; O -2.61 -0.44 -1.30; In -0.39 -1.97 2.21; In -2.94 0.22 0.68; O 0.19 2.83 1.16; O 2.52 2.12 -0.67; O -0.04 -2.65 -2.19", "imaginary_wavenumber_cm⁻¹": 1192}, "end": {"hydrogen_is": "a hydroxyl", "hydrogen": [{"nearest_O_Å": 0.974, "next_O_Å": 2.58, "between_those_O_Å": 3.4, "nearest_O's_metals": "Ga at 1.93 Å (4 O), Zn at 2.14 Å (4 O), Zn at 2.20 Å (4 O)", "Bader_charge_e": 0.61}]}, "end_over_the_start_eV": {"r²SCAN": 0.25, "HSE06": 0.28, "DD-PBE0": 0.29, "HISS": 0.32, "HSE06, relaxed": 0.28}, "barrier_eV": {"r²SCAN": 0.73, "HSE06": 0.78, "DD-PBE0": 0.85, "HISS": 0.94, "HSE06, relaxed": 0.78}, "barrier's_range_across_methods": {"eV": 0.22, "percent_of_their_mean": 27}, "zero-point_change_eV": -0.16, "rates": {"100 °C": {"prefactor_THz": 5600.0, "log10_of_the_rate_per_second": {"r²SCAN": 5.9, "HSE06": 5.3, "DD-PBE0": 4.3, "HISS": 3.0, "HSE06, relaxed": 5.3}, "range_in_decades": 2.9, "H's_rate_over_D's": 7.1}, "250 °C": {"prefactor_THz": 950.0, "log10_of_the_rate_per_second": {"r²SCAN": 8.0, "HSE06": 7.5, "DD-PBE0": 6.8, "HISS": 5.9, "HSE06, relaxed": 7.5}, "range_in_decades": 2.1, "H's_rate_over_D's": 3.6}, "400 °C": {"prefactor_THz": 410.0, "log10_of_the_rate_per_second": {"r²SCAN": 9.2, "HSE06": 8.8, "DD-PBE0": 8.3, "HISS": 7.5, "HSE06, relaxed": 8.8}, "range_in_decades": 1.6, "H's_rate_over_D's": 2.7}}}]}, {"charge": "−1", "start": {"hydrogen_is": "H on metal", "hydrogen": [{"nearest_O_Å": 2.809, "its_metals": "Ga at 1.56 Å (3 O)", "Bader_charge_e": -0.39}]}, "search": "22 relaxations at neighbouring places, 19 NEBs and 22 saddles", "ionising": "It can give electrons to the conduction band, as it becomes a hydroxyl. In r²SCAN the lowest such way found has its top 1.57 eV over the start. That is only an upper bound, and has no rate, since the band lies well over its true edge at this k-point.", "hops": [{"hop": "H moves among the metals", "saddles_on_the_way": 1, "H_moves_Å": [1.99], "film's_change": {"furthest_move": "O by 1.24 Å", "move_over_0.5_Å": "2 O, 1 Ga and 1 Zn", "bonds_broken": "1 Zn–O", "bonds_made": "1 In–O, 1 Ga–O and 1 Zn–O"}, "saddle": {"its_unstable_mode_moves_most": "H", "hydrogen": [{"nearest_O_Å": 2.636, "its_metals": "Zn at 1.70 Å (3 O), In at 2.02 Å (5 O)", "Bader_charge_e": -0.46}], "atoms_within_3.5_Å_of_the_moving_H_xyz": "H 0.00 0.00 0.00; Zn 0.04 0.61 1.58; In -1.65 -1.17 0.00; O -1.39 -0.75 2.11; O -2.54 0.57 -0.66; O 2.04 0.85 1.56; O -0.94 -2.05 -1.86; O -1.24 2.15 1.88; Zn -2.14 2.34 0.05; Zn 0.11 -1.18 -3.22; O -1.13 -3.22 0.58", "imaginary_wavenumber_cm⁻¹": 63}, "end": {"hydrogen_is": "H on metal", "hydrogen": [{"nearest_O_Å": 2.669, "its_metals": "Zn at 1.66 Å (3 O), In at 1.98 Å (5 O)", "Bader_charge_e": -0.45}]}, "end_over_the_start_eV": {"r²SCAN": 0.75, "HSE06": 0.75, "DD-PBE0": 0.75, "HISS": 0.79, "HSE06, relaxed": 0.75}, "barrier_eV": {"r²SCAN": 1.02, "HSE06": 1.05, "DD-PBE0": 1.04, "HISS": 1.08, "HSE06, relaxed": 1.05}, "barrier's_range_across_methods": {"eV": 0.06, "percent_of_their_mean": 6}, "zero-point_change_eV": -0.01, "rates": {"100 °C": {"prefactor_THz": 14.0, "log10_of_the_rate_per_second": {"r²SCAN": -0.7, "HSE06": -1.0, "DD-PBE0": -0.9, "HISS": -1.5, "HSE06, relaxed": -1.0}, "range_in_decades": 0.8, "H's_rate_over_D's": 1.2}, "250 °C": {"prefactor_THz": 13.0, "log10_of_the_rate_per_second": {"r²SCAN": 3.2, "HSE06": 3.0, "DD-PBE0": 3.1, "HISS": 2.7, "HSE06, relaxed": 3.0}, "range_in_decades": 0.6, "H's_rate_over_D's": 1.1}, "400 °C": {"prefactor_THz": 12.0, "log10_of_the_rate_per_second": {"r²SCAN": 5.4, "HSE06": 5.2, "DD-PBE0": 5.3, "HISS": 5.0, "HSE06, relaxed": 5.2}, "range_in_decades": 0.4, "H's_rate_over_D's": 1.1}}}, {"hop": "H moves among the metals", "saddles_on_the_way": 1, "H_moves_Å": [2.61], "film's_change": {"furthest_move": "Ga by 1.21 Å", "move_over_0.5_Å": "1 Ga and 1 O", "bonds_broken": "1 In–O and 1 Ga–O", "bonds_made": "1 Ga–O and 1 Zn–O"}, "saddle": {"its_unstable_mode_moves_most": "Ga", "hydrogen": [{"nearest_O_Å": 2.691, "its_metals": "Zn at 1.65 Å (3 O)", "Bader_charge_e": -0.45}], "atoms_within_3.5_Å_of_the_moving_H_xyz": "H 0.00 0.00 0.00; Zn -0.63 -1.20 -0.95; Ga -0.47 2.62 0.17; O -1.46 0.12 -2.26; O 0.03 2.66 -1.51; O -1.95 -2.40 -0.13; O 0.96 0.34 3.05; O 0.53 -2.51 -2.00; O 0.99 2.92 1.20; Ga -0.62 1.61 -2.83", "imaginary_wavenumber_cm⁻¹": 160}, "end": {"hydrogen_is": "H on metal", "hydrogen": [{"nearest_O_Å": 2.486, "its_metals": "Zn at 1.86 Å (4 O), In at 1.93 Å (5 O)", "Bader_charge_e": -0.46}]}, "end_over_the_start_eV": {"r²SCAN": 0.55, "HSE06": 0.49, "DD-PBE0": 0.45, "HISS": 0.42, "HSE06, relaxed": 0.48}, "barrier_eV": {"r²SCAN": 1.43, "HSE06": 1.48, "DD-PBE0": 1.5, "HISS": 1.55, "HSE06, relaxed": 1.47}, "barrier's_range_across_methods": {"eV": 0.12, "percent_of_their_mean": 8}, "zero-point_change_eV": -0.06, "rates": {"100 °C": {"prefactor_THz": 100.0, "log10_of_the_rate_per_second": {"r²SCAN": -5.3, "HSE06": -5.9, "DD-PBE0": -6.2, "HISS": -7.0, "HSE06, relaxed": -5.9}, "range_in_decades": 1.6, "H's_rate_over_D's": 1.5}, "250 °C": {"prefactor_THz": 76.0, "log10_of_the_rate_per_second": {"r²SCAN": 0.1, "HSE06": -0.4, "DD-PBE0": -0.6, "HISS": -1.1, "HSE06, relaxed": -0.3}, "range_in_decades": 1.2, "H's_rate_over_D's": 1.3}, "400 °C": {"prefactor_THz": 64.0, "log10_of_the_rate_per_second": {"r²SCAN": 3.1, "HSE06": 2.7, "DD-PBE0": 2.6, "HISS": 2.2, "HSE06, relaxed": 2.8}, "range_in_decades": 0.9, "H's_rate_over_D's": 1.2}}}]}], "note_on_the_runs": "A run of rough relaxations has up to four, with the time of all and the steps of the longest.", "run_times": ["rough r²SCAN relaxations of a search, in our DFT code, 11 runs (169 atoms): 82 to 1,549 s each on 8 vCPUs (AMD EPYC, Intel Xeon).", "rough r²SCAN bands, with their saddles and descents, in our DFT code, 51 runs (169 atoms): 100 to 2,696 s each on 8 vCPUs (AMD EPYC, Intel Xeon).", "r²SCAN saddle search and single point, in our DFT code, 6 runs (169 atoms): 280 to 440 s each on 8 vCPUs (AMD EPYC).", "single points in HSE06, DD-PBE0, HISS, with the search for lower states, in our DFT code, 10 runs (169 atoms): 39 to 66 s each on one H200.", "HSE06 saddle search and single point, in our DFT code, 5 runs (169 atoms): 30 to 46 s each on one H200.", "r²SCAN relaxation and single point, in our DFT code, 5 runs (169 atoms): 247 to 361 s each on 8 vCPUs (AMD EPYC).", "HSE06 relaxation and single point, in our DFT code, 5 runs (169 atoms): 24 to 27 s each on one H200.", "the whole cell's rough r²SCAN force constants, by finite differences, in our DFT code, 7 runs (169 atoms): 177 to 216 s each on one H200.", "the whole cell's rough r²SCAN force constants, by finite differences, in our DFT code (169 atoms): 213 s on one H100.", "single points in r²SCAN, HSE06, DD-PBE0, HISS, with the search for lower states, in our DFT code, 2 runs (169 atoms): 42 to 44 s each on one H100."]}